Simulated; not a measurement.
{"formula": "CaPt3O6", "space_group": "Cmmm", "property": "infrared spectrum", "method": {"name": "r²SCAN, from the harmonic vibrations at Γ and the Born charges", "program": "dft", "known_error": "In our tests of r²SCAN on 200 measured infrared and Raman lines of 41 crystals, half of the frequencies were within 1.6% and nine in ten within 7%, soft ones worst, but no intensity was compared with a measurement."}, "notes": ["By symmetry, the optical modes are 3Ag + 3B1g + B2g + 2B3g, seen in Raman spectra alone; 4B1u + 6B2u + 6B3u, seen in infrared spectra alone; and 2Au, seen in neither.", "Only a few kinds of bond are examined in naming a mode's motion, so it may also stretch others.", "The lines are at their harmonic, transverse frequencies. Stability away from Γ wasn't calculated. Intensities are areas, averaged over directions and for a mole of the formula as it's written. A relative one has the largest as 100, and is null where symmetry forbids the line. Brackets give the direction of the field that is absorbed. Only the main shares of the kinetic energy are given.", "The values leave out spin–orbit coupling."], "caution": "Some of these results are doubtful; see the notes after them.", "values": {"infrared_active_lines": 16, "strongest_line_cm-1": 592, "its_intensity_km_per_mol": 1557, "total_intensity_km_per_mol": 4361, "highest_polar_longitudinal_frequency_cm-1": 685, "lines": [{"frequency_cm-1": 123, "symmetry": "Au", "relative_intensity": null, "raman_active": false, "kinetic_energy": "Pt 92%"}, {"frequency_cm-1": 132, "symmetry": "B1u (∥ c)", "relative_intensity": 9, "raman_active": false, "kinetic_energy": "Pt 87%"}, {"frequency_cm-1": 136, "symmetry": "B3u (∥ a)", "relative_intensity": 3, "raman_active": false, "kinetic_energy": "Pt 72%, Ca 21%"}, {"frequency_cm-1": 145, "symmetry": "B2u (∥ b)", "relative_intensity": 4, "raman_active": false, "kinetic_energy": "Pt 73%, Ca 20%"}, {"frequency_cm-1": 165, "symmetry": "B3u (∥ a)", "relative_intensity": 4, "raman_active": false, "kinetic_energy": "Pt 67%, Ca 29%"}, {"frequency_cm-1": 179, "symmetry": "B1u (∥ c)", "relative_intensity": 0, "raman_active": false, "kinetic_energy": "Ca 67%, Pt 21%"}, {"frequency_cm-1": 222, "symmetry": "B3u (∥ a)", "relative_intensity": 1, "raman_active": false, "kinetic_energy": "Pt 54%, Ca 44%"}, {"frequency_cm-1": 230, "symmetry": "B2u (∥ b)", "relative_intensity": 0, "raman_active": false, "kinetic_energy": "Pt 99%"}, {"frequency_cm-1": 287, "symmetry": "B2u (∥ b)", "relative_intensity": 10, "raman_active": false, "kinetic_energy": "Ca 72%, Pt 25%"}, {"frequency_cm-1": 309, "symmetry": "B3g", "relative_intensity": null, "raman_active": true, "kinetic_energy": "O 100%"}, {"frequency_cm-1": 337, "symmetry": "B1g", "relative_intensity": null, "raman_active": true, "kinetic_energy": "O 100%"}, {"frequency_cm-1": 376, "symmetry": "B1u (∥ c)", "relative_intensity": 17, "raman_active": false, "kinetic_energy": "O 80%, Ca 18%"}, {"frequency_cm-1": 388, "symmetry": "Ag", "relative_intensity": null, "raman_active": true, "kinetic_energy": "O 100%"}, {"frequency_cm-1": 461, "symmetry": "B2u (∥ b)", "relative_intensity": 0, "raman_active": false, "kinetic_energy": "O 95%"}, {"frequency_cm-1": 501, "symmetry": "B3g", "relative_intensity": null, "raman_active": true, "kinetic_energy": "O 100%", "motion": "stretches Pt–O"}, {"frequency_cm-1": 502, "symmetry": "B3u (∥ a)", "relative_intensity": 3, "raman_active": false, "kinetic_energy": "O 89%"}, {"frequency_cm-1": 510, "symmetry": "B2g", "relative_intensity": null, "raman_active": true, "kinetic_energy": "O 100%", "motion": "stretches Pt–O"}, {"frequency_cm-1": 521, "symmetry": "Ag", "relative_intensity": null, "raman_active": true, "kinetic_energy": "O 100%"}, {"frequency_cm-1": 573, "symmetry": "B2u (∥ b)", "relative_intensity": 19, "raman_active": false, "kinetic_energy": "O 89%"}, {"frequency_cm-1": 585, "symmetry": "Au", "relative_intensity": null, "raman_active": false, "kinetic_energy": "O 92%", "motion": "stretches Pt–O"}, {"frequency_cm-1": 592, "symmetry": "B1u (∥ c)", "relative_intensity": 100, "raman_active": false, "kinetic_energy": "O 90%", "motion": "stretches Pt–O"}, {"frequency_cm-1": 614, "symmetry": "B3u (∥ a)", "relative_intensity": 86, "raman_active": false, "kinetic_energy": "O 92%", "motion": "stretches Pt–O"}, {"frequency_cm-1": 645, "symmetry": "B1g", "relative_intensity": null, "raman_active": true, "kinetic_energy": "O 100%", "motion": "stretches Pt–O"}, {"frequency_cm-1": 656, "symmetry": "B2u (∥ b)", "relative_intensity": 20, "raman_active": false, "kinetic_energy": "O 93%", "motion": "stretches Pt–O"}, {"frequency_cm-1": 665, "symmetry": "B1g", "relative_intensity": null, "raman_active": true, "kinetic_energy": "O 100%", "motion": "stretches Pt–O"}, {"frequency_cm-1": 678, "symmetry": "B3u (∥ a)", "relative_intensity": 4, "raman_active": false, "kinetic_energy": "O 92%", "motion": "stretches Pt–O"}, {"frequency_cm-1": 680, "symmetry": "Ag", "relative_intensity": null, "raman_active": true, "kinetic_energy": "O 100%", "motion": "stretches Pt–O"}]}, "structure": {"cell": {"a": 7.228, "b": 10.181, "c": 3.228}, "sites": [["Ca", "2a", 0, 0, 0], ["Pt", "2b", 0.5, 0, 0], ["Pt", "4f", 0.25, 0.25, 0.5], ["O", "4j", 0, 0.1625, 0.5], ["O", "8p", 0.2059, 0.3699, 0]], "relaxed_in": "r²SCAN", "starting_structure": "a calculated one, made by putting other elements into a structure from the Materials Project or the Crystallography Open Database and relaxing it with the learned potential PET-OMat"}, "ground_state": {"method": "r²SCAN", "program": "dft", "energy_above_hull_meV_per_atom": 0, "magnetic_order": "none"}, "notes_on_the_results": {"notes": ["The second strongest line, at 614 cm⁻¹, is 86% as strong as the strongest, so a small error could make them change places.", "The Born charges, as means over directions and each element's atoms, are 2.57 for Ca, 2.21 for Pt and −1.53 for O. A line's dipole needn't follow from the mean Born charges, since their principal values run from 2.17 to 3.35 for Ca, from −1.59 to 5.50 for Pt and from −3.12 to −0.45 for O.", "The remaining notes are on the crystal's structure and ground state.", "In r²SCAN, a gap as narrow as this crystal's is often half the real one, or less."]}, "run_times": {"this_property": ["r²SCAN DFPT Γ-point phonons, permittivity and Born charges with their ground state (10 atoms, 300 k-points, 684-point k-mesh for the density and further k-points of its own for the field's response): 88 s on 16 vCPUs (AMD EPYC)."]}}